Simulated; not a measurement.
{"material": "amorphous SiO₂/largely crystalline HfO₂ with an oxide layer of 75% Zr and 25% Y", "family": "dipole layers between amorphous silica and largely crystalline hafnia", "design": {"dopant": "Y", "codopant": "Zr", "share": 75}, "added_cations_1e14_per_cm2": {"Y": 1.81, "Zr": 5.44}, "method": "Learned potentials made this structure. NEP89 quenched the two films, and PET-MAD relaxed them, and then, with every mass set to 25 u, melted the middle of the stack at 5000 K, held it at 3200 K for 4.5 ps, cooled it to 1400 K in 9 ps and then to 100 K, and relaxed it. r²SCAN at 500 eV (PAW, Γ point, dipole correction) then relaxed it for up to 12 steps, towards 0.12 eV/Å. Atoms tagged 0 stayed where the potentials put them, and those tagged 2 moved as one body. The undoped stacks' and crystalline oxides' values were calculated beforehand in the DFT code, with the same PAW files. A threshold shift is the vacuum step of a blank, which is the same stack with a layer of HfO₂, less this stack's.", "check_against_measurements": "This method missed its check: for six elements, differences between mean shifts were 0.32 V off, where 0.25 was allowed and predicting no change gives 0.44. That supports a large change's direction, and not its size. The other quantities are unchecked. Measured with Y alone, in other stacks: −0.14 V for 0.1 nm of its oxide, and −0.22 V for 0.7 nm (Zheng et al., IEEE Transactions on Electron Devices, 2022). No measured shift was compared for Zr.", "limits": "There is no silicon channel, gate metal or fixed charge, and the layer was put at the interface by hand. The potentials have no explicit long-range electrostatics. PET-MAD's energies favour large dipoles more than r²SCAN's do, so it probably exaggerates differences between layers. The slab's free faces can set its gap. The melt's height is fixed by an assumed volume for each oxide, which the added thickness mostly repeats.", "note": "This is one small glass. Its step scatters from glass to glass by 0.6 to 1.2 V, depending on the layer, so only the mean of many is a prediction. A state's shares are as the DFT code divides it among the atoms, and another division would give other shares.", "zero_of_the_shifts": "The blank only adds HfO₂ to HfO₂, which should shift nothing, yet its vacuum step lies 0.26 ± 0.05 V from that of the stack with no layer, for an unknown cause. So the zero of these shifts is unsure by about that much, and those from the blank were mostly more negative than the measured ones. This layer's mean shift is negative from the blank and positive from the stack with no layer, so the calculation doesn't show which way it moves a threshold.", "threshold_shift_of_all_cells_V": {"mean": -0.12, "standard_error": 0.061, "cells": 127, "mean_from_the_stack_with_no_layer": 0.141}, "r2SCAN": {"vacuum_step_hafnia_less_silica_eV": -0.716, "slab_gap_eV": 4.331, "highest_filled_state_shares": {"O": 0.95, "Si": 0.0, "Hf": 0.03, "Zr": 0.01, "Y": 0.01}, "lowest_empty_state_shares": {"O": 0.32, "Si": 0.01, "Hf": 0.16, "Zr": 0.5, "Y": 0.01}, "threshold_shift_V": -1.146, "largest_force_left_eV_per_angstrom": 0.119, "dopants": {"Y": {"effective_coordination_number": 5.66, "oxygen_bond_angstrom": 2.27, "share_of_its_oxygens_on_Si": 0.23, "share_of_its_oxygens_on_Hf": 0.69}, "Zr": {"effective_coordination_number": 5.37, "oxygen_bond_angstrom": 2.084, "share_of_its_oxygens_on_Si": 0.26, "share_of_its_oxygens_on_Hf": 0.67}}, "Si_O_Si_bridges": 41, "oxygens_on_one_Si": 13, "O_O_bonds": 0}, "structure_from_the_learned_potentials": {"cell_angstrom": [10.5, 10.5, 29.0], "elements": "O O O O Si O Si O O O O O Si O O Si Si Si O Si Si O O O Si O Si O O Si O O O Si O O O O O Si Si O O Si O O O O O Si Si O O O O O O Si Si O Si O O O Si Si O O Si O O Si O Hf Hf O O O O O O O O O O O O Hf O O Hf Hf O O O Hf Hf O O Hf O Hf Hf O Hf Hf Hf Hf O O Hf O Hf O O O O O O O O O O Hf O O O O Hf Hf Hf Hf O O O O Hf O Hf O O Hf O O Zr O Zr O O O Zr Zr O Y O O Zr O O O Zr Y O O O O O", "tags": "01001111001000010100011011110001001000001110110010001011111100011010110121211222221112211222122211121112112111222212111121112122211212222221211111111111111111111111111", "positions_angstrom": [[7.958, 3.794, 7.645], [6.22, 8.976, 10.127], [5.118, 6.359, 5.345], [9.864, 5.05, 6.094], [2.92, 9.657, 9.563], [0.861, 2.817, 9.811], [3.502, 4.649, 10.946], [5.416, 7.692, 15.149], [9.252, 0.925, 7.797], [0.346, 1.408, 5.664], [5.078, 5.048, 10.97], [6.62, 9.999, 7.659], [1.799, 3.466, 8.608], [5.679, 4.941, 7.434], [5.818, 0.955, 5.486], [10.362, 6.701, 12.502], [1.825, 1.175, 6.341], [3.986, 8.437, 14.716], [1.164, 7.209, 6.552], [4.845, 2.131, 6.037], [5.746, 4.946, 5.801], [6.458, 3.362, 9.707], [6.084, 3.102, 12.487], [1.703, 10.051, 6.347], [0.96, 1.324, 10.512], [3.071, 7.643, 15.785], [7.694, 6.453, 11.153], [7.673, 4.88, 11.471], [5.318, 7.782, 7.675], [0.31, 5.913, 7.126], [3.46, 8.271, 6.0], [2.698, 1.704, 14.32], [8.858, 8.914, 8.826], [5.643, 9.071, 8.608], [3.029, 8.688, 10.848], [2.117, 8.838, 8.425], [7.311, 4.863, 5.336], [4.976, 3.59, 5.285], [1.847, 2.175, 7.629], [2.095, 8.552, 6.827], [8.974, 7.384, 9.248], [9.686, 10.282, 13.317], [7.603, 0.581, 9.986], [9.296, 1.217, 6.167], [9.254, 6.918, 13.689], [3.086, 4.053, 9.469], [4.357, 10.012, 8.926], [9.771, 6.56, 8.152], [7.526, 6.712, 9.546], [6.4, 3.652, 8.118], [5.002, 7.804, 6.075], [8.697, 2.614, 5.591], [9.373, 6.973, 10.995], [8.28, 0.032, 5.618], [10.18, 0.379, 10.129], [7.271, 10.004, 12.362], [3.585, 7.848, 13.234], [8.925, 0.09, 9.16], [6.506, 10.363, 10.995], [2.788, 6.063, 11.344], [6.719, 10.214, 6.022], [3.318, 1.574, 5.763], [5.481, 2.404, 7.547], [10.372, 0.28, 15.998], [8.136, 0.026, 13.626], [8.514, 4.124, 6.149], [2.255, 0.569, 9.871], [6.064, 8.851, 5.397], [6.318, 4.025, 11.171], [6.944, 7.313, 12.222], [1.253, 4.799, 7.858], [2.644, 7.577, 11.949], [6.339, 2.388, 21.891], [9.223, 9.139, 19.552], [7.804, 2.386, 23.284], [2.395, 0.669, 19.381], [7.418, 1.908, 18.67], [1.086, 5.888, 21.895], [1.086, 9.393, 21.891], [1.088, 2.391, 21.901], [9.062, 9.401, 21.694], [3.85, 7.642, 23.65], [7.794, 4.37, 19.264], [3.309, 3.49, 12.106], [4.602, 2.134, 17.796], [6.656, 4.134, 23.713], [3.813, 9.402, 21.695], [7.212, 7.318, 14.212], [4.931, 6.04, 17.823], [3.848, 4.14, 23.661], [5.226, 7.636, 22.185], [7.808, 5.885, 23.283], [7.995, 7.144, 16.158], [1.411, 7.641, 23.703], [9.064, 2.389, 21.702], [5.22, 0.638, 22.183], [3.675, 1.136, 16.126], [0.183, 9.249, 18.088], [5.174, 2.037, 14.768], [10.47, 0.641, 22.186], [9.922, 5.486, 17.776], [9.261, 9.132, 16.276], [3.911, 9.557, 19.532], [6.661, 7.636, 23.709], [3.575, 6.098, 19.342], [6.229, 3.408, 18.336], [7.808, 9.39, 23.28], [3.613, 2.304, 19.588], [9.968, 0.632, 19.879], [10.286, 4.19, 20.109], [2.558, 5.888, 23.28], [6.335, 9.388, 21.895], [2.557, 2.39, 23.289], [9.096, 4.14, 23.657], [2.128, 6.061, 17.85], [1.404, 0.638, 23.712], [10.335, 2.559, 18.052], [4.978, 7.674, 20.008], [2.611, 8.01, 19.16], [0.066, 2.665, 14.231], [9.095, 0.638, 23.658], [7.877, 7.492, 19.49], [5.066, 3.941, 19.936], [9.107, 5.874, 19.602], [6.653, 0.638, 23.709], [2.112, 2.27, 16.99], [3.846, 0.641, 23.657], [1.408, 4.142, 23.715], [10.473, 7.641, 22.182], [9.036, 2.548, 19.574], [1.789, 8.038, 17.259], [10.472, 4.138, 22.189], [10.338, 7.551, 20.095], [9.063, 5.891, 21.698], [9.1, 7.642, 23.651], [3.816, 5.886, 21.697], [2.557, 9.393, 23.279], [3.813, 2.393, 21.703], [5.22, 4.135, 22.188], [3.533, 4.653, 14.945], [6.337, 5.884, 21.898], [4.91, 5.594, 15.759], [6.116, 4.008, 16.407], [8.11, 9.447, 17.851], [0.894, 0.764, 17.882], [4.929, 0.745, 20.156], [0.648, 0.956, 14.042], [1.058, 7.79, 12.34], [2.412, 10.13, 16.896], [7.782, 1.502, 14.146], [1.18, 4.177, 17.716], [6.963, 3.322, 14.561], [5.182, 0.673, 11.507], [6.343, 7.925, 17.997], [7.805, 9.353, 14.769], [0.439, 5.253, 12.658], [9.652, 5.757, 15.774], [1.236, 1.361, 12.078], [8.568, 4.235, 15.21], [4.111, 10.027, 14.759], [4.351, 1.844, 12.962], [1.724, 3.978, 13.872], [4.952, 9.498, 17.906], [6.36, 5.45, 14.289], [0.164, 7.69, 16.041], [2.593, 4.074, 19.263], [0.911, 4.78, 15.792]]}, "structure_after_r2SCAN": {"cell_angstrom": [10.5, 10.5, 29.0], "elements": "O O O O Si O Si O O O O O Si O O Si Si Si O Si Si O O O Si O Si O O Si O O O Si O O O O O Si Si O O Si O O O O O Si Si O O O O O O Si Si O Si O O O Si Si O O Si O O Si O Hf Hf O O O O O O O O O O O O Hf O O Hf Hf O O O Hf Hf O O Hf O Hf Hf O Hf Hf Hf Hf O O Hf O Hf O O O O O O O O O O Hf O O O O Hf Hf Hf Hf O O O O Hf O Hf O O Hf O O Zr O Zr O O O Zr Zr O Y O O Zr O O O Zr Y O O O O O", "tags": "01001111001000010100011011110001001000001110110010001011111100011010110121211222221112211222122211121112112111222212111121112122211212222221211111111111111111111111111", "positions_angstrom": [[7.958, 3.794, 7.645], [6.225, 8.965, 10.103], [5.118, 6.359, 5.345], [9.864, 5.05, 6.094], [2.919, 9.676, 9.543], [0.857, 2.843, 9.807], [3.517, 4.63, 10.846], [5.458, 7.706, 15.04], [9.252, 0.925, 7.797], [0.346, 1.408, 5.664], [5.084, 5.057, 10.909], [6.62, 9.999, 7.659], [1.799, 3.466, 8.608], [5.679, 4.941, 7.434], [5.818, 0.955, 5.486], [10.36, 6.673, 12.363], [1.825, 1.175, 6.341], [4.007, 8.339, 14.535], [1.164, 7.209, 6.552], [4.845, 2.131, 6.037], [5.746, 4.946, 5.801], [6.46, 3.334, 9.689], [6.042, 3.055, 12.403], [1.703, 10.051, 6.347], [0.972, 1.336, 10.471], [3.127, 7.468, 15.58], [7.664, 6.427, 11.064], [7.664, 4.865, 11.42], [5.318, 7.782, 7.675], [0.31, 5.913, 7.126], [3.46, 8.271, 6.0], [2.661, 1.618, 14.281], [8.858, 8.914, 8.826], [5.643, 9.071, 8.608], [3.028, 8.719, 10.831], [2.117, 8.838, 8.425], [7.311, 4.863, 5.336], [4.976, 3.59, 5.285], [1.847, 2.175, 7.629], [2.095, 8.552, 6.827], [8.958, 7.383, 9.217], [9.655, 10.286, 13.066], [7.59, 0.593, 9.948], [9.296, 1.217, 6.167], [9.233, 6.912, 13.506], [3.141, 4.014, 9.373], [4.357, 10.012, 8.926], [9.771, 6.56, 8.152], [7.506, 6.696, 9.462], [6.4, 3.652, 8.118], [5.002, 7.804, 6.075], [8.697, 2.614, 5.591], [9.366, 6.932, 10.897], [8.28, 0.032, 5.618], [10.176, 0.406, 10.125], [7.163, 10.024, 12.302], [3.644, 7.657, 13.084], [8.924, 0.091, 9.159], [6.458, 10.385, 10.924], [2.755, 6.043, 11.135], [6.719, 10.214, 6.022], [3.318, 1.574, 5.763], [5.481, 2.404, 7.547], [10.338, 0.169, 15.788], [8.125, 0.008, 13.494], [8.514, 4.124, 6.149], [2.236, 0.586, 9.78], [6.064, 8.851, 5.397], [6.302, 4.013, 11.134], [6.916, 7.333, 12.083], [1.253, 4.799, 7.858], [2.648, 7.516, 11.823], [6.338, 2.305, 21.514], [9.156, 9.035, 19.228], [7.803, 2.303, 22.907], [2.364, 0.508, 19.157], [7.417, 1.82, 18.278], [1.085, 5.805, 21.517], [1.085, 9.31, 21.514], [1.088, 2.308, 21.524], [9.061, 9.318, 21.316], [3.849, 7.559, 23.273], [7.771, 4.247, 19.011], [3.297, 3.47, 11.975], [4.663, 2.038, 17.522], [6.655, 4.051, 23.336], [3.812, 9.32, 21.318], [7.203, 7.243, 14.062], [4.923, 5.976, 17.536], [3.847, 4.057, 23.284], [5.225, 7.554, 21.807], [7.808, 5.802, 22.906], [8.051, 7.082, 15.946], [1.41, 7.558, 23.326], [9.063, 2.306, 21.325], [5.219, 0.556, 21.806], [3.732, 0.939, 15.997], [0.12, 9.09, 17.796], [5.164, 1.866, 14.612], [10.469, 0.558, 21.809], [9.874, 5.437, 17.467], [9.256, 8.991, 16.051], [3.876, 9.494, 19.187], [6.66, 7.553, 23.332], [3.577, 6.006, 19.046], [6.211, 3.327, 18.048], [7.808, 9.307, 22.903], [3.536, 2.211, 19.213], [9.97, 0.543, 19.514], [10.326, 4.109, 19.674], [2.557, 5.805, 22.903], [6.335, 9.305, 21.517], [2.556, 2.307, 22.911], [9.095, 4.057, 23.28], [2.118, 5.944, 17.586], [1.404, 0.555, 23.335], [10.254, 2.433, 17.663], [4.995, 7.658, 19.618], [2.595, 7.912, 18.882], [0.023, 2.524, 14.115], [9.094, 0.555, 23.281], [7.817, 7.403, 19.098], [5.032, 3.87, 19.601], [9.024, 5.808, 19.249], [6.652, 0.556, 23.332], [2.201, 2.14, 17.046], [3.846, 0.558, 23.28], [1.407, 4.059, 23.338], [10.472, 7.558, 21.804], [9.003, 2.456, 19.204], [1.765, 7.917, 17.004], [10.471, 4.055, 21.812], [10.285, 7.446, 19.736], [9.062, 5.808, 21.32], [9.1, 7.559, 23.273], [3.815, 5.803, 21.32], [2.556, 9.31, 22.901], [3.812, 2.31, 21.325], [5.22, 4.052, 21.811], [3.526, 4.469, 14.697], [6.336, 5.801, 21.521], [4.81, 5.533, 15.501], [6.091, 3.974, 16.152], [8.046, 9.418, 17.562], [0.839, 0.648, 17.656], [4.915, 0.661, 19.784], [0.636, 0.833, 13.926], [1.07, 7.746, 12.218], [2.322, 9.976, 16.636], [7.799, 1.471, 14.053], [1.096, 4.096, 17.613], [6.942, 3.263, 14.383], [5.109, 0.682, 11.362], [6.271, 7.94, 17.602], [7.824, 9.301, 14.591], [0.425, 5.224, 12.585], [9.741, 5.678, 15.459], [1.354, 1.379, 12.015], [8.546, 4.272, 14.823], [4.022, 9.922, 14.483], [4.27, 1.772, 12.868], [1.682, 3.82, 13.699], [4.833, 9.55, 17.455], [6.257, 5.444, 14.071], [0.22, 7.594, 15.706], [2.564, 4.023, 19.075], [0.904, 4.596, 15.621]]}, "run_times": ["melt and quench of 2 cells with the learned potential PET-MAD, 64 runs (167 atoms): 2,131 to 6,857 s each on 4 vCPUs (AMD EPYC, Intel Xeon).", "r²SCAN relaxation, 127 runs (167 atoms): 118 to 1,053 s each on 16 vCPUs (AMD EPYC, Intel Xeon).", "HSE06 single point, 4 runs (167 atoms): 379 to 1,100 s each on 16 vCPUs (AMD EPYC)."]}